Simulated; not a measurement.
{"material": "amorphous SiO₂/largely crystalline HfO₂ with an oxide layer of 50% Sc and 50% W", "family": "dipole layers between amorphous silica and largely crystalline hafnia", "design": {"dopant": "W", "codopant": "Sc", "share": 50}, "added_cations_1e14_per_cm2": {"Sc": 3.63, "W": 3.63}, "method": "Learned potentials made this structure. NEP89 quenched the two films, and PET-MAD relaxed them, and then, with every mass set to 25 u, melted the middle of the stack at 5000 K, held it at 3200 K for 4.5 ps, cooled it to 1400 K in 9 ps and then to 100 K, and relaxed it. r²SCAN at 500 eV (PAW, Γ point, dipole correction) then relaxed it for up to 12 steps, towards 0.12 eV/Å. Atoms tagged 0 stayed where the potentials put them, and those tagged 2 moved as one body. The undoped stacks' and crystalline oxides' values were calculated beforehand in the DFT code, with the same PAW files. A threshold shift is the vacuum step of a blank, which is the same stack with a layer of HfO₂, less this stack's.", "check_against_measurements": "This method missed its check: for six elements, differences between mean shifts were 0.32 V off, where 0.25 was allowed and predicting no change gives 0.44. That supports a large change's direction, and not its size. The other quantities are unchecked. Measured with Sc alone, in other stacks: −0.05 V for a whole film of its oxide, with fixed charge taken out (Adachi et al., ECS Transactions 11(4), 157, 2007). No measured shift was compared for W.", "limits": "There is no silicon channel, gate metal or fixed charge, and the layer was put at the interface by hand. The potentials have no explicit long-range electrostatics. PET-MAD's energies favour large dipoles more than r²SCAN's do, so it probably exaggerates differences between layers. The slab's free faces can set its gap. The melt's height is fixed by an assumed volume for each oxide, which the added thickness mostly repeats.", "note": "This is one small glass. Its step scatters from glass to glass by 0.6 to 1.2 V, depending on the layer, so only the mean of many is a prediction. A state's shares are as the DFT code divides it among the atoms, and another division would give other shares.", "zero_of_the_shifts": "The blank only adds HfO₂ to HfO₂, which should shift nothing, yet its vacuum step lies 0.26 ± 0.05 V from that of the stack with no layer, for an unknown cause. So the zero of these shifts is unsure by about that much, and those from the blank were mostly more negative than the measured ones. This layer's mean shift is negative from the blank and positive from the stack with no layer, so the calculation doesn't show which way it moves a threshold.", "threshold_shift_of_all_cells_V": {"mean": -0.121, "standard_error": 0.074, "cells": 128, "mean_from_the_stack_with_no_layer": 0.144}, "r2SCAN": {"vacuum_step_hafnia_less_silica_eV": -1.703, "slab_gap_eV": 3.427, "highest_filled_state_shares": {"O": 0.94, "Si": 0.02, "Hf": 0.01, "W": 0.0, "Sc": 0.03}, "lowest_empty_state_shares": {"O": 0.36, "Si": 0.0, "Hf": 0.07, "W": 0.54, "Sc": 0.03}, "threshold_shift_V": 0.241, "largest_force_left_eV_per_angstrom": 0.083, "dopants": {"Sc": {"effective_coordination_number": 4.68, "oxygen_bond_angstrom": 2.07, "share_of_its_oxygens_on_Si": 0.24, "share_of_its_oxygens_on_Hf": 0.65}, "W": {"effective_coordination_number": 4.02, "oxygen_bond_angstrom": 1.799, "share_of_its_oxygens_on_Si": 0.18, "share_of_its_oxygens_on_Hf": 0.41}}, "Si_O_Si_bridges": 44, "oxygens_on_one_Si": 8, "O_O_bonds": 0}, "structure_from_the_learned_potentials": {"cell_angstrom": [10.5, 10.5, 30.0], "elements": "O Si O O O O O O O O O O O Si Si Si O O Si Si O O O O Si Si O Si Si O Si O Si O O O O Si O Si Si O O O Si O O O O O Si O O O O O O O Si O Si O Si O O Si Si Si Si O O O Hf O O Hf Hf O O O O O O O O O O O O Hf O O O Hf O Hf O O O O O O Hf O Hf O O Hf Hf Hf O O Hf O O O Hf Hf O O O O Hf O Hf Hf O Hf O Hf O Hf O O Hf Hf O O O Hf O O O Hf O W O O Sc Sc W O Sc O O O O W Sc W O O O O O O O O O O", "tags": "01100111000100001100110111110001100100111000001010010110000111100011001111121122222111212221111211212221112211212222112211212122112221122211121211111111111111111111111111", "positions_angstrom": [[9.02, 7.674, 6.219], [8.434, 8.827, 12.34], [3.054, 7.465, 10.871], [6.569, 7.898, 8.829], [5.704, 0.952, 7.871], [2.238, 9.258, 12.792], [6.79, 6.267, 12.964], [2.624, 1.912, 9.507], [7.184, 9.766, 6.281], [5.627, 4.313, 5.653], [6.888, 3.154, 7.538], [1.252, 3.36, 11.163], [9.786, 10.264, 6.179], [10.114, 6.482, 6.557], [3.222, 9.884, 6.499], [6.782, 3.162, 5.909], [8.596, 7.857, 13.608], [7.938, 6.078, 15.462], [4.653, 4.762, 6.919], [9.652, 3.538, 6.194], [5.66, 6.076, 10.572], [0.951, 6.019, 10.84], [3.261, 10.345, 8.051], [5.876, 2.702, 9.888], [5.669, 5.518, 12.113], [2.305, 6.301, 9.981], [2.09, 9.906, 10.367], [7.392, 6.974, 14.279], [9.175, 4.836, 8.816], [6.327, 1.685, 5.419], [5.993, 0.391, 6.347], [6.791, 10.16, 10.089], [3.029, 9.002, 11.359], [0.166, 2.249, 6.052], [3.303, 5.57, 6.494], [10.273, 4.563, 12.883], [5.41, 5.811, 7.885], [2.508, 6.942, 6.911], [4.548, 9.55, 11.466], [5.414, 2.708, 11.43], [7.66, 8.909, 9.495], [2.224, 7.022, 8.504], [3.272, 8.268, 6.419], [9.987, 6.098, 8.149], [8.67, 9.215, 6.71], [1.891, 0.118, 5.878], [8.415, 8.26, 10.804], [4.352, 3.371, 7.755], [5.827, 1.282, 12.033], [10.084, 5.055, 5.747], [0.534, 0.724, 6.581], [9.583, 4.355, 10.279], [1.067, 7.062, 6.2], [6.35, 2.804, 15.146], [6.11, 3.953, 12.154], [8.748, 9.251, 8.331], [8.274, 3.358, 5.338], [9.363, 3.619, 7.777], [5.638, 2.512, 8.344], [3.831, 2.932, 11.488], [6.008, 10.27, 11.521], [4.25, 5.715, 12.895], [0.24, 4.626, 11.366], [4.597, 10.316, 5.779], [0.81, 0.624, 8.211], [6.348, 6.304, 9.084], [2.668, 3.256, 10.428], [3.32, 5.191, 14.129], [2.168, 0.381, 9.101], [7.698, 5.417, 9.08], [7.022, 9.583, 12.575], [2.953, 4.783, 9.804], [7.326, 7.705, 19.295], [8.754, 6.31, 18.759], [7.377, 6.295, 20.883], [2.091, 0.785, 24.23], [2.115, 9.983, 20.419], [8.729, 1.376, 19.819], [3.84, 7.184, 24.661], [3.84, 9.991, 24.602], [7.338, 9.993, 24.61], [7.342, 1.934, 24.66], [3.84, 4.742, 24.607], [7.322, 9.169, 20.902], [7.347, 3.703, 20.849], [3.878, 3.613, 21.002], [9.08, 4.788, 22.654], [2.685, 5.83, 18.531], [9.089, 7.51, 22.846], [9.089, 0.788, 24.232], [5.589, 10.036, 22.648], [0.393, 1.628, 17.562], [0.263, 3.677, 21.044], [5.429, 10.165, 20.552], [0.392, 8.849, 21.046], [2.09, 6.036, 24.234], [9.167, 8.819, 19.056], [2.025, 8.499, 19.005], [9.079, 10.037, 22.648], [7.214, 8.17, 17.279], [7.338, 4.744, 24.615], [5.589, 4.788, 22.653], [5.591, 0.786, 24.234], [2.662, 0.758, 18.547], [5.616, 5.09, 20.536], [0.427, 6.086, 20.292], [3.84, 1.932, 24.66], [0.341, 3.372, 23.134], [3.969, 2.288, 19.423], [2.125, 4.906, 20.455], [2.088, 4.784, 22.652], [5.875, 1.299, 19.495], [3.842, 8.622, 23.131], [2.091, 2.257, 22.842], [5.59, 7.509, 22.848], [2.088, 10.032, 22.647], [3.854, 7.483, 19.162], [0.092, 2.38, 19.429], [0.338, 9.992, 24.6], [0.341, 7.184, 24.66], [9.403, 3.538, 15.597], [3.901, 2.561, 17.291], [0.341, 8.621, 23.13], [5.45, 8.952, 18.959], [7.34, 3.377, 23.137], [9.295, 10.092, 20.563], [7.342, 7.186, 24.662], [3.841, 3.373, 23.134], [0.562, 0.779, 20.519], [7.348, 2.681, 18.938], [0.342, 1.933, 24.659], [9.089, 6.038, 24.237], [5.592, 2.26, 22.848], [9.217, 3.798, 18.909], [9.066, 5.118, 20.512], [5.591, 6.037, 24.238], [9.09, 2.261, 22.846], [0.339, 4.742, 24.605], [3.787, 6.126, 20.748], [2.087, 5.5, 16.625], [3.725, 0.803, 20.81], [2.09, 7.506, 22.844], [9.807, 9.746, 12.385], [7.34, 8.626, 23.134], [4.119, 7.699, 17.031], [2.147, 1.794, 17.006], [7.83, 1.469, 17.274], [2.512, 3.869, 13.725], [5.364, 3.809, 16.603], [8.896, 5.223, 16.92], [5.641, 8.565, 16.506], [0.31, 6.211, 17.111], [0.684, 3.387, 14.166], [6.125, 7.921, 14.839], [5.39, 10.245, 16.332], [1.629, 3.563, 16.276], [5.68, 6.433, 19.011], [8.005, 2.296, 15.678], [0.19, 7.448, 18.826], [0.724, 10.128, 13.491], [2.332, 0.8, 15.638], [0.757, 1.396, 13.554], [7.282, 3.989, 17.273], [5.448, 3.744, 18.954], [3.84, 8.781, 20.943], [0.372, 9.46, 15.002], [8.524, 1.102, 14.559], [2.212, 6.226, 14.766], [4.154, 4.963, 15.571], [2.015, 3.252, 19.198]]}, "structure_after_r2SCAN": {"cell_angstrom": [10.5, 10.5, 30.0], "elements": "O Si O O O O O O O O O O O Si Si Si O O Si Si O O O O Si Si O Si Si O Si O Si O O O O Si O Si Si O O O Si O O O O O Si O O O O O O O Si O Si O Si O O Si Si Si Si O O O Hf O O Hf Hf O O O O O O O O O O O O Hf O O O Hf O Hf O O O O O O Hf O Hf O O Hf Hf Hf O O Hf O O O Hf Hf O O O O Hf O Hf Hf O Hf O Hf O Hf O O Hf Hf O O O Hf O O O Hf O W O O Sc Sc W O Sc O O O O W Sc W O O O O O O O O O O", "tags": "01100111000100001100110111110001100100111000001010010110000111100011001111121122222111212221111211212221112211212222112211212122112221122211121211111111111111111111111111", "positions_angstrom": [[9.02, 7.674, 6.219], [8.564, 8.879, 12.275], [3.104, 7.446, 10.86], [6.569, 7.898, 8.829], [5.704, 0.952, 7.871], [2.284, 9.214, 12.775], [7.241, 6.086, 12.811], [2.589, 1.92, 9.513], [7.184, 9.766, 6.281], [5.627, 4.313, 5.653], [6.888, 3.154, 7.538], [1.283, 3.394, 11.234], [9.786, 10.264, 6.179], [10.114, 6.482, 6.557], [3.222, 9.884, 6.499], [6.782, 3.162, 5.909], [8.874, 7.87, 13.484], [8.43, 5.952, 15.289], [4.653, 4.762, 6.919], [9.652, 3.538, 6.194], [5.732, 6.075, 10.576], [0.962, 6.044, 10.806], [3.261, 10.345, 8.051], [5.877, 2.69, 9.887], [5.929, 5.517, 12.089], [2.33, 6.302, 9.975], [2.153, 9.902, 10.368], [7.806, 6.824, 14.13], [9.175, 4.836, 8.816], [6.327, 1.685, 5.419], [5.993, 0.391, 6.347], [6.81, 10.155, 10.096], [3.089, 8.98, 11.35], [0.166, 2.249, 6.052], [3.303, 5.57, 6.494], [10.354, 4.644, 12.897], [5.41, 5.811, 7.885], [2.508, 6.942, 6.911], [4.614, 9.501, 11.492], [5.424, 2.675, 11.431], [7.667, 8.907, 9.488], [2.224, 7.022, 8.504], [3.272, 8.268, 6.419], [9.987, 6.098, 8.149], [8.67, 9.215, 6.71], [1.891, 0.118, 5.878], [8.47, 8.269, 10.765], [4.352, 3.371, 7.755], [5.848, 1.255, 12.04], [10.084, 5.055, 5.747], [0.534, 0.724, 6.581], [9.611, 4.352, 10.274], [1.067, 7.062, 6.2], [6.814, 2.76, 15.008], [6.132, 3.911, 12.153], [8.748, 9.251, 8.331], [8.274, 3.358, 5.338], [9.363, 3.619, 7.777], [5.638, 2.512, 8.344], [3.841, 2.878, 11.487], [6.065, 10.242, 11.547], [4.628, 5.965, 12.942], [0.257, 4.671, 11.36], [4.597, 10.316, 5.779], [0.81, 0.624, 8.211], [6.348, 6.304, 9.084], [2.676, 3.253, 10.447], [3.68, 5.373, 14.101], [2.168, 0.381, 9.101], [7.698, 5.417, 9.08], [7.129, 9.578, 12.577], [2.967, 4.776, 9.818], [7.847, 7.643, 19.14], [9.262, 6.239, 18.628], [7.896, 6.238, 20.738], [2.626, 0.731, 24.072], [2.644, 9.941, 20.252], [9.252, 1.315, 19.668], [4.375, 7.13, 24.504], [4.375, 9.937, 24.444], [7.874, 9.939, 24.452], [7.877, 1.88, 24.503], [4.376, 4.688, 24.45], [7.848, 9.111, 20.748], [7.871, 3.638, 20.687], [4.402, 3.545, 20.84], [9.616, 4.734, 22.496], [3.186, 5.777, 18.448], [9.625, 7.456, 22.688], [9.625, 0.734, 24.074], [6.124, 9.982, 22.491], [0.893, 1.543, 17.422], [0.79, 3.609, 20.89], [5.962, 10.102, 20.392], [0.916, 8.789, 20.883], [2.626, 5.982, 24.077], [9.686, 8.754, 18.905], [2.551, 8.437, 18.872], [9.615, 9.983, 22.49], [7.713, 8.047, 17.118], [7.874, 4.69, 24.458], [6.125, 4.734, 22.495], [6.127, 0.733, 24.076], [3.168, 0.707, 18.406], [6.135, 5.022, 20.381], [0.939, 6.02, 20.168], [4.376, 1.878, 24.502], [0.877, 3.319, 22.976], [4.484, 2.216, 19.261], [2.647, 4.841, 20.318], [2.623, 4.73, 22.494], [6.395, 1.236, 19.341], [4.378, 8.568, 22.973], [2.627, 2.203, 22.685], [6.126, 7.455, 22.691], [2.623, 9.979, 22.489], [4.378, 7.424, 19.048], [0.61, 2.318, 19.28], [0.874, 9.938, 24.442], [0.877, 7.13, 24.502], [9.884, 3.462, 15.488], [4.398, 2.496, 17.131], [0.876, 8.567, 22.972], [5.977, 8.892, 18.798], [7.876, 3.324, 22.979], [9.819, 10.031, 20.406], [7.877, 7.132, 24.505], [4.377, 3.319, 22.976], [1.082, 0.714, 20.356], [7.862, 2.598, 18.78], [0.878, 1.879, 24.501], [9.624, 5.984, 24.08], [6.128, 2.206, 22.69], [9.736, 3.732, 18.748], [9.583, 5.052, 20.358], [6.127, 5.983, 24.08], [9.626, 2.207, 22.688], [0.875, 4.688, 24.447], [4.319, 6.066, 20.631], [2.57, 5.403, 16.578], [4.26, 0.741, 20.657], [2.626, 7.453, 22.687], [9.893, 9.861, 12.279], [7.875, 8.572, 22.976], [4.605, 7.615, 16.942], [2.627, 1.741, 16.838], [8.323, 1.376, 17.12], [2.74, 4.196, 13.557], [5.839, 3.769, 16.463], [9.39, 5.156, 16.792], [6.123, 8.443, 16.369], [0.789, 6.087, 17.042], [1.005, 3.443, 13.971], [6.499, 7.673, 14.732], [5.904, 10.114, 16.097], [2.108, 3.473, 16.11], [6.197, 6.363, 18.87], [8.466, 2.245, 15.544], [0.714, 7.395, 18.708], [0.822, 10.191, 13.408], [2.791, 0.732, 15.482], [1.118, 1.434, 13.419], [7.789, 3.889, 17.114], [5.958, 3.68, 18.785], [4.376, 8.729, 20.791], [0.507, 9.603, 14.957], [8.991, 1.08, 14.39], [2.702, 6.42, 14.882], [4.542, 4.881, 15.46], [2.529, 3.213, 19.028]]}, "run_times": ["melt and quench of 2 cells with the learned potential PET-MAD, 64 runs (170 atoms): 4,254 to 5,451 s each on 4 vCPUs (AMD EPYC).", "r²SCAN relaxation, 128 runs (170 atoms): 150 to 1,060 s each on 16 vCPUs (AMD EPYC, Intel Xeon).", "HSE06 single point, 4 runs (170 atoms): 448 to 1,343 s each on 16 vCPUs (AMD EPYC, Intel Xeon)."]}